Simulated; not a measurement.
{"formula": "Cs2B12Br12", "space_group": "R-3", "property": "large polarons", "method": {"name": "r²SCAN+rVV10, by Fröhlich's model and Feynman's solution of it, from the band masses, the Born charges and the vibrations at Γ, with the response to a field in r²SCAN", "program": "dft", "known_error": "In our tests on six simple semiconductors and halides, the electrons' coupling lay within 20% of the value that follows from measurements in five (listed by Devreese, arXiv:cond-mat/0004497) and was half of it in CuCl (whose measured phonon we took from memory), and holes, edges of d or f bands and compounds of Pb, Bi or Po weren't tested."}, "notes": ["Spin–orbit coupling is left out. Where an edge is made of the levels of Br, other than s levels, it can change that carrier's mass severalfold, and the other values change with the mass.", "Masses are in electron masses, at the polar phonons' energy from each band edge, and α is the Fröhlich coupling. The model leaves out short-range forces, which can trap a carrier whatever its α.", "Here k is in the reciprocal vectors of the cell that is given.", "The remaining notes are on the crystal's structure and ground state.", "The gap in r²SCAN+rVV10 is typically 20 to 30% too narrow, by our tests."], "caution": "Some of these results are doubtful; see the notes after them.", "structure": {"cell": {"a": 9.692, "c": 22.822}, "sites": [["Cs", "6c", 0, 0, 0.088], ["B", "18f", 0.0283, 0.1178, 0.5591], ["B", "18f", 0.0456, 0.1895, 0.4858], ["Br", "18f", 0.0245, 0.7635, 0.2018], ["Br", "18f", 0.0556, 0.2505, 0.6275]], "relaxed_in": "r²SCAN+rVV10", "starting_structure": "a calculated one from the Materials Cloud three-dimensional crystals database, as copied in the data set Massive Atomic Diversity"}, "values": {"electron_frohlich_coupling": null, "electron_polaron_binding_meV": null, "electron_polaron_mass_m_e": null, "hole_frohlich_coupling": null, "hole_polaron_binding_meV": null, "hole_polaron_mass_m_e": null, "mean_longitudinal_polar_phonon_meV": null}, "ground_state": {"method": "r²SCAN+rVV10", "program": "dft", "energy_above_hull_meV_per_atom": 13, "magnetic_order": "none"}, "notes_on_the_results": {"notes": ["A polar vibration is so soft that the coupling depends on small errors in the forces. The lowest polar one lies at 51 cm⁻¹, and its kinetic energy is 67% Cs and 31% Br. Adding (2.5 meV)² to the square of each vibration's energy changes the coupling by more than our limit of 8%.", "ε∞ is 3.18 and ε₀ is 4.21, and 1/ε∞ − 1/ε₀, as a mean over directions, is 0.0760. The longitudinal polar modes that screen most lie between 7 and 55 meV. One mean stands for them only roughly. Of all this, only ε∞ counts as a value.", "Electrons, at Γ: the conductivity mass is 0.56, and α uses ⟨√m⟩² = 0.56. Summed over the polar modes, α is 2.21, and with a mean phonon of 11 meV the length √(ħ/2mω) is 25.3 Å. The polaron is bound by 24.4 meV, and its mass is 0.85. None of these numbers for the electrons counts as a value, since they rest on that soft vibration.", "Holes, at the zone-boundary point k = (0, 0, 1.5): the conductivity mass is 1.5, and α uses ⟨√m⟩² = 1.5. Summed over the polar modes, α is 3.64, and with a mean phonon of 11 meV the length √(ħ/2mω) is 15.5 Å. The polaron is bound by 41.0 meV, and its mass is 3.3. Another valley at the zone-boundary point k = (0.5, 0, 0.5), 0.07 eV further from the gap, is left out. None of these numbers for the holes counts as a value, since they rest on that soft vibration.", "The remaining notes are on the crystal's structure and ground state.", "The crystal lies 13 meV per atom above another structure of this formula, one from the Materials Project in space group R-3 too but with its atoms arranged differently."]}, "run_times": {"this_property": ["r²SCAN+rVV10 finite-difference Γ-point phonons with their ground state (26 atoms, 16 k-points): 3.6 min on 16 vCPUs (Intel Xeon).", "r²SCAN DFPT permittivity and Born charges with their ground state (26 atoms, 16 k-points, further k-points of its own for the field's response): 28 s on 16 vCPUs (Intel Xeon).", "r²SCAN+rVV10 single point with band energies, 5 runs (26 atoms, 16 k-points): from 7 s (bands at 10 k-points) to 45 s (bands at 77 k-points) on 16 vCPUs (Intel Xeon), summing to 1.9 min.", "Together these used 95 vCPU-minutes."]}}